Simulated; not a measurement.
{"formula": "SrRh6Ge3Si", "space_group": "P-6m2", "property": "electric field gradients and quadrupole couplings", "method": {"name": "r²SCAN", "program": "dft", "known_error": "In our tests on 74 crystals, 83 quadrupole couplings of various elements lay typically 10% from the measured ones, and within 25% four times in five, though small ones can be far off."}, "notes": ["The gradients are for atoms at rest. Vzz is the tensor's principal value of largest size. A coupling is the size of eQVzz/h, for the isotope's tabulated quadrupole moment Q (Stone, IAEA, INDC(NDS)-0833, 2021). A site's number counts its element's sites in the structure's order."], "caution": "Some of these results are doubtful; see the notes after them.", "structure": {"cell": {"a": 7.15, "c": 3.833}, "sites": [["Sr", "1a", 0, 0, 0], ["Rh", "3j", 0.5307, 0.4693, 0], ["Rh", "3k", 0.2049, 0.7951, 0.5], ["Ge", "3k", 0.8005, 0.1995, 0.5], ["Si", "1c", "1/3", "2/3", 0]], "relaxed_in": "r²SCAN", "starting_structure": "a guess, made by putting other elements into another crystal's structure, and relaxing or resizing it with learned potentials"}, "values": {"sites": {"Sr": {"Vzz_1e21_V_per_m2": -1.99, "asymmetry": 0.0, "isotope": "87Sr", "quadrupole_coupling_size_MHz": 14.6, "highest_NQR_line_MHz": 2.44}, "Rh1": {"Vzz_1e21_V_per_m2": 3.92, "asymmetry": 0.66}, "Rh2": {"Vzz_1e21_V_per_m2": -4.38, "asymmetry": 0.84}, "Ge": {"Vzz_1e21_V_per_m2": 8.1, "asymmetry": 0.25, "Vzz_axis": "at right angles to c", "isotope": "73Ge", "quadrupole_coupling_size_MHz": 38.4, "highest_NQR_line_MHz": 6.36}, "Si": {"Vzz_1e21_V_per_m2": 0.76, "asymmetry": 0.0}}}, "ground_state": {"method": "r²SCAN", "program": "dft", "energy_above_hull_meV_per_atom": 0, "magnetic_order": "none"}, "notes_on_the_results": {"notes": ["By Löwdin's projections, Ge's p orbital along the axis of Vzz holds 0.83 electrons, and the two across it 0.96 each on average. These counts move charge from anions to cations, so they compare only between sites with like neighbours, and to about 0.03 electron. In our tests an imbalance of under 0.2 electron followed the gradient poorly.", "At Sr, Rh1, Rh2 and Si, a coarser mesh of k-points may change the gradient by up to a quarter, or by 0.04 × 10²¹ V/m² where it is small.", "Where the asymmetry is near 1, Vzz's sign and axis say little."]}, "run_times": {"this_property": ["r²SCAN single point with electric field gradients, 2 runs (11 atoms): 29 s (637 k-points) and 48 s (1,377 k-points) on 4 vCPUs (AMD EPYC).", "r²SCAN single point (11 atoms, 637 k-points): 40 s on 4 vCPUs (AMD EPYC).", "Together these used 7.8 vCPU-minutes."]}}